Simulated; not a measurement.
{"formula": "Ag2SbTe", "space_group": "Amm2", "property": "plasma frequency and Fermi velocity", "method": {"name": "r²SCAN", "program": "The DFT code and BoltzTraP2 26.3.1", "known_error": "In our tests on 28 metals, its plasma frequencies missed the measured ones by 13% in the median and were mostly too high, most of all in the magnets Fe and FeSn, at 1.7 and 2.6 times the measured."}, "notes": ["BoltzTraP2 interpolated the bands from 2415 irreducible k-points. The sums over the Fermi surface are at 300 K, without spin–orbit coupling. The plasma frequency is Drude's, unscreened. All electrons are taken to have one mean free path λ, which isn't calculated. Correlations that make electrons heavier are left out."], "values": {"plasma_frequency_eV": 5.61, "rms_fermi_velocity_1e5_m_per_s": 8.98, "resistivity_times_mean_free_path_1e-16_ohm_m2": 15.6, "lowest_plasma_frequency_eV": 3.01, "highest_plasma_frequency_eV": 8.2, "resistivity_times_mean_free_path_along_best_axis_1e-16_ohm_m2": 8.62, "resistivity_times_mean_free_path_along_worst_axis_1e-16_ohm_m2": 37.8}, "structure": {"cell": {"a": 4.271, "b": 3.066, "c": 14.644}, "sites": [["Ag", "2a", 0, 0, 0], ["Ag", "2b", 0.5, 0, 0.4013], ["Sb", "2a", 0, 0, 0.8018], ["Te", "2b", 0.5, 0, 0.6109]], "relaxed_in": "r²SCAN", "starting_structure": "a calculated one from the Alexandria database"}, "ground_state": {"method": "r²SCAN", "program": "dft", "energy_above_hull_meV_per_atom": 139, "magnetic_order": "none"}, "notes_on_the_results": {"notes": ["The plasma frequency is 8.20 eV along b, 4.23 along a and 3.01 along c, with a root mean square of 5.61. On their own k-mesh, these sums have 0.36 states per eV and atom at the Fermi level.", "The resistivity times λ is 8.62 × 10⁻¹⁶ Ω m² along b, 20.1 along a and 37.8 along c, with a harmonic mean of 15.6."]}, "run_times": {"this_property": ["r²SCAN single point with band energies, 5 runs (4 atoms, 450 k-points): from 15 s (bands at 168 k-points) to 25 s (bands at 320 k-points) on 4 vCPUs, summing to 1.7 min.", "r²SCAN single point with band energies, 3 runs (4 atoms, 450 k-points): from 11 s (bands at 1,208 k-points) to 31 s (bands at 936 k-points) on 16 vCPUs, summing to 57 s.", "BoltzTraP2, band interpolation and Boltzmann transport, 4 runs (4 atoms, 4 bands): from 14 s (168 irreducible k-points) to 61 s (2,415 irreducible k-points) on 4 vCPUs (AMD EPYC), summing to 1.7 min.", "Together these used 29 vCPU-minutes."]}}